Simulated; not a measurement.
{"formula": "Cu2AuZn", "space_group": "P4/mmm", "property": "electric field gradients and quadrupole couplings", "method": {"name": "r²SCAN", "program": "dft", "known_error": "These runs use's own PAW data, which differ from the ground state's."}, "notes": ["The gradients are for atoms at rest. Vzz is the tensor's principal value of largest size. A coupling is the size of eQVzz/h, for the isotope's tabulated quadrupole moment Q (Stone, IAEA, INDC(NDS)-0833, 2021).", "Spin–orbit coupling is left out, which can move the gradients at and beside Au. In our tests it moved some heavy elements' by next to nothing, and Bi's in Bi₂Se₃ by over half."], "caution": "Some of these results are doubtful; see the notes after them.", "structure": {"cell": {"a": 3.795, "c": 3.759}, "sites": [["Cu", "2e", 0, 0.5, 0.5], ["Au", "1a", 0, 0, 0], ["Zn", "1c", 0.5, 0.5, 0]], "relaxed_in": "r²SCAN", "starting_structure": "a calculated one from the Alexandria database"}, "values": {"sites": {"Cu": {"Vzz_1e21_V_per_m2": -2.33, "asymmetry": 0.79, "isotope": "63Cu", "quadrupole_coupling_size_MHz": 12.4, "highest_NQR_line_MHz": 6.79}, "Au": {"Vzz_1e21_V_per_m2": -6.76, "asymmetry": 0.0, "Vzz_axis": "along c", "isotope": "197Au", "quadrupole_coupling_size_MHz": 89.4, "highest_NQR_line_MHz": 44.7}, "Zn": {"Vzz_1e21_V_per_m2": 1.22, "asymmetry": 0.0, "isotope": "67Zn", "quadrupole_coupling_size_MHz": 3.59, "highest_NQR_line_MHz": 1.08}}}, "ground_state": {"method": "r²SCAN", "program": "dft", "energy_above_hull_meV_per_atom": 0, "magnetic_order": "none"}, "notes_on_the_results": {"notes": ["By Löwdin's projections in the DFT code, Au's d orbitals hold 9.75 electrons, and dxy + dx²−y² − (dxz + dyz)/2 − dz² is 0.00, with z along the axis of Vzz. These counts move charge from anions to cations, so they compare only between sites with like neighbours, and to about 0.03 electron. A positive imbalance makes Vzz more positive, but uneven p orbitals, which aren't counted, often outweigh it.", "The gradient at Au is less sure than the known error says. Those of linear gold(I) were 11 to 38% too small, and those of square-planar gold(III) up to 1.9 mm/s off, most of all where the measured one is near zero.", "At Cu and Zn, a coarser mesh of k-points may change the gradient by up to a quarter, or by 0.04 × 10²¹ V/m² where it is small."]}, "run_times": {"this_property": ["r²SCAN single point with electric field gradients (4 atoms, 18,000 k-points): 2.3 min on 4 vCPUs (Intel Xeon).", "r²SCAN single point with electric field gradients on a coarser k-mesh as a check (4 atoms, 6,750 k-points): 48 s on 4 vCPUs (Intel Xeon).", "r²SCAN single point (4 atoms, 3,920 k-points): 26 s on 4 vCPUs (AMD EPYC).", "Together these used 14 vCPU-minutes."]}}